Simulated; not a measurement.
{"series": "Ions by the loss of NH2 from MoOₙCl(NH2), in the gas", "what_changes": "the number of O ligands, n", "about": "These values are gathered from the members' own records, and the series may have further members that aren't given here. A pair of members is compared in the methods that have both. The methods disagree on it if two put it in opposite orders, each by more than any stated margin, and it's otherwise too close to tell if one is within that margin. Signs are counted likewise. A percentage is null where the mean size is within the margin. Agreement between methods doesn't show that they're right.", "quantities": [{"quantity": "the threshold at 0 K of dissociative attachment, with the electron on what is lost, in eV", "methods_and_checks": ["A threshold is the least energy that an electron has to bring for the parts at rest, with no barrier or resonance calculated, and a negative one means that the step gives out energy. Single points in PySCF, in a triple-zeta basis with diffuse functions (quadruple zeta for CCSD(T)), on ωB97X-D3(BJ) structures, with a shared spin–orbit shift and, unless the value is vertical, zero-point energy. A member may never have been made. Each ion has the lowest form that any start reached. Other isomers weren't searched for, and may lie lower. Thresholds of attachment aren't checked against measurements."], "members": [{"member": "e⁻ + MoCl(NH2) → MoCl + NH2⁻", "ωB97M-V": 2.69, "PBE0-D3(BJ)": 2.77, "r²SCAN-D4": 2.76, "B2GP-PLYP-D3(BJ)": 2.78, "CCSD(T)": 2.72}, {"member": "e⁻ + MoOCl(NH2) → MoOCl + NH2⁻", "note": "The singlet of MoOCl(NH2) lies too close to its triplet to be sure of its spin.", "ωB97M-V": 3.06, "PBE0-D3(BJ)": 3.11, "r²SCAN-D4": 3.09, "B2GP-PLYP-D3(BJ)": 3.1, "CCSD(T)": 2.96}, {"member": "e⁻ + MoO2Cl(NH2) → MoO2Cl + NH2⁻", "ωB97M-V": 3.18, "PBE0-D3(BJ)": 3.35, "r²SCAN-D4": 3.39, "B2GP-PLYP-D3(BJ)": 3.38, "CCSD(T)": 3.2}], "agreement": {"margin": 0.05, "all methods": {"on_each_member's_sign": {"agree": 3, "disagree": 0}, "on_each_pair's_order": {"agree": 3, "disagree": 0}}, "PBE0-D3(BJ) against ωB97M-V": {"on_each_member's_sign": {"agree": 3, "disagree": 0}, "on_each_pair's_order": {"agree": 3, "disagree": 0}, "mean_difference": 0.1, "mean_absolute_difference_as_percent_of_the_mean_size": 3.4, "mean_absolute_difference_in_changes_between_members_as_percent_of_their_mean_size": 24.5}, "r²SCAN-D4 against ωB97M-V": {"on_each_member's_sign": {"agree": 3, "disagree": 0}, "on_each_pair's_order": {"agree": 3, "disagree": 0}, "mean_difference": 0.103, "mean_absolute_difference_as_percent_of_the_mean_size": 3.5, "mean_absolute_difference_in_changes_between_members_as_percent_of_their_mean_size": 36.7}, "B2GP-PLYP-D3(BJ) against ωB97M-V": {"on_each_member's_sign": {"agree": 3, "disagree": 0}, "on_each_pair's_order": {"agree": 3, "disagree": 0}, "mean_difference": 0.11, "mean_absolute_difference_as_percent_of_the_mean_size": 3.7, "mean_absolute_difference_in_changes_between_members_as_percent_of_their_mean_size": 32.7}, "CCSD(T) against ωB97M-V": {"on_each_member's_sign": {"agree": 3, "disagree": 0}, "on_each_pair's_order": {"agree": 3, "disagree": 0}, "mean_difference": -0.0167, "mean_absolute_difference_as_percent_of_the_mean_size": 1.7, "mean_absolute_difference_in_changes_between_members_as_percent_of_their_mean_size": 26.5}}}, {"quantity": "the threshold at 0 K of dissociative ionisation, in eV", "methods_and_checks": ["A threshold is the least energy that an electron has to bring for the parts at rest, with no barrier or resonance calculated, and a negative one means that the step gives out energy. Single points in PySCF, in a triple-zeta basis with diffuse functions (quadruple zeta for CCSD(T)), on ωB97X-D3(BJ) structures, with a shared spin–orbit shift and, unless the value is vertical, zero-point energy. A member may never have been made. Each ion has the lowest form that any start reached. Other isomers weren't searched for, and may lie lower. The check that follows covers only the members that are marked as within it. On 16 measured thresholds of dissociative ionisation (of halomethanes, three hydrides and three carbonyls), ωB97M-V is off by a mean of 0.25 eV (2.1%), which passes the limit of 3% that was set beforehand, as do its trends."], "members": [{"member": "e⁻ + MoCl(NH2) → MoCl⁺ + NH2 + 2 e⁻", "ωB97M-V": 11.35, "PBE0-D3(BJ)": 11.45, "r²SCAN-D4": 11.6, "B2GP-PLYP-D3(BJ)": 11.46, "CCSD(T)": 11.59}, {"member": "e⁻ + MoOCl(NH2) → MoOCl⁺ + NH2 + 2 e⁻", "note": "The singlet of MoOCl(NH2) lies too close to its triplet to be sure of its spin.", "ωB97M-V": 11.99, "PBE0-D3(BJ)": 11.98, "r²SCAN-D4": 11.99, "B2GP-PLYP-D3(BJ)": 11.95, "CCSD(T)": 12.03}, {"member": "e⁻ + MoO2Cl(NH2) → MoO2Cl⁺ + NH2 + 2 e⁻", "ωB97M-V": 13.29, "PBE0-D3(BJ)": 13.24, "r²SCAN-D4": 13.15, "B2GP-PLYP-D3(BJ)": 13.09, "CCSD(T)": 13.21}], "agreement": {"margin": 0.05, "all methods": {"on_each_member's_sign": {"agree": 3, "disagree": 0}, "on_each_pair's_order": {"agree": 3, "disagree": 0}}, "PBE0-D3(BJ) against ωB97M-V": {"on_each_member's_sign": {"agree": 3, "disagree": 0}, "on_each_pair's_order": {"agree": 3, "disagree": 0}, "mean_difference": 0.0133, "mean_absolute_difference_as_percent_of_the_mean_size": 0.4, "mean_absolute_difference_in_changes_between_members_as_percent_of_their_mean_size": 7.7}, "r²SCAN-D4 against ωB97M-V": {"on_each_member's_sign": {"agree": 3, "disagree": 0}, "on_each_pair's_order": {"agree": 3, "disagree": 0}, "mean_difference": 0.0367, "mean_absolute_difference_as_percent_of_the_mean_size": 1.1, "mean_absolute_difference_in_changes_between_members_as_percent_of_their_mean_size": 20.1}, "B2GP-PLYP-D3(BJ) against ωB97M-V": {"on_each_member's_sign": {"agree": 3, "disagree": 0}, "on_each_pair's_order": {"agree": 3, "disagree": 0}, "mean_difference": -0.0433, "mean_absolute_difference_as_percent_of_the_mean_size": 1.0, "mean_absolute_difference_in_changes_between_members_as_percent_of_their_mean_size": 16.0}, "CCSD(T) against ωB97M-V": {"on_each_member's_sign": {"agree": 3, "disagree": 0}, "on_each_pair's_order": {"agree": 3, "disagree": 0}, "mean_difference": 0.0667, "mean_absolute_difference_as_percent_of_the_mean_size": 1.0, "mean_absolute_difference_in_changes_between_members_as_percent_of_their_mean_size": 16.5}}}, {"quantity": "the threshold at 0 K of dissociative attachment, with the electron on what remains, in eV", "methods_and_checks": ["A threshold is the least energy that an electron has to bring for the parts at rest, with no barrier or resonance calculated, and a negative one means that the step gives out energy. Single points in PySCF, in a triple-zeta basis with diffuse functions (quadruple zeta for CCSD(T)), on ωB97X-D3(BJ) structures, with a shared spin–orbit shift and, unless the value is vertical, zero-point energy. A member may never have been made. Each ion has the lowest form that any start reached. Other isomers weren't searched for, and may lie lower. Thresholds of attachment aren't checked against measurements."], "members": [{"member": "e⁻ + MoCl(NH2) → MoCl⁻ + NH2", "note": "The quintet of MoCl⁻ lies too close to its septet to be sure of its spin.", "ωB97M-V": 2.24, "PBE0-D3(BJ)": 2.17, "r²SCAN-D4": 2.11, "B2GP-PLYP-D3(BJ)": 2.35, "CCSD(T)": 2.22}, {"member": "e⁻ + MoOCl(NH2) → MoOCl⁻ + NH2", "note": "The methods disagree on the spin of MoOCl⁻: the quintet is lower in PBE0-D3(BJ) and r²SCAN-D4, by up to 0.12 eV. The relaxed MoOCl⁻ is taken as the triplet in every method. The singlet of MoOCl(NH2) lies too close to its triplet to be sure of its spin.", "ωB97M-V": 2.2, "PBE0-D3(BJ)": 2.36, "r²SCAN-D4": 2.36, "B2GP-PLYP-D3(BJ)": 2.29, "CCSD(T)": 2.17}, {"member": "e⁻ + MoO2Cl(NH2) → MoO2Cl⁻ + NH2", "note": "The singlet of MoO2Cl⁻ lies too close to its triplet to be sure of its spin.", "ωB97M-V": 1.28, "PBE0-D3(BJ)": 1.41, "r²SCAN-D4": 1.6, "B2GP-PLYP-D3(BJ)": 1.75, "CCSD(T)": 1.52}], "agreement": {"margin": 0.05, "all methods": {"on_each_member's_sign": {"agree": 3, "disagree": 0}, "on_each_pair's_order": {"agree": 2, "disagree": 1}}, "PBE0-D3(BJ) against ωB97M-V": {"on_each_member's_sign": {"agree": 3, "disagree": 0}, "on_each_pair's_order": {"agree": 2, "disagree": 0, "too_close_to_tell": 1}, "mean_difference": 0.0733, "mean_absolute_difference_as_percent_of_the_mean_size": 6.3, "mean_absolute_difference_in_changes_between_members_as_percent_of_their_mean_size": 24.0}, "r²SCAN-D4 against ωB97M-V": {"on_each_member's_sign": {"agree": 3, "disagree": 0}, "on_each_pair's_order": {"agree": 2, "disagree": 0, "too_close_to_tell": 1}, "mean_difference": 0.117, "mean_absolute_difference_as_percent_of_the_mean_size": 10.7, "mean_absolute_difference_in_changes_between_members_as_percent_of_their_mean_size": 46.9}, "B2GP-PLYP-D3(BJ) against ωB97M-V": {"on_each_member's_sign": {"agree": 3, "disagree": 0}, "on_each_pair's_order": {"agree": 2, "disagree": 0, "too_close_to_tell": 1}, "mean_difference": 0.223, "mean_absolute_difference_as_percent_of_the_mean_size": 11.7, "mean_absolute_difference_in_changes_between_members_as_percent_of_their_mean_size": 39.6}, "CCSD(T) against ωB97M-V": {"on_each_member's_sign": {"agree": 3, "disagree": 0}, "on_each_pair's_order": {"agree": 2, "disagree": 0, "too_close_to_tell": 1}, "mean_difference": 0.0633, "mean_absolute_difference_as_percent_of_the_mean_size": 5.1, "mean_absolute_difference_in_changes_between_members_as_percent_of_their_mean_size": 28.1}}}]}